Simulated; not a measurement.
{"formula": "Y4Al3", "space_group": "P6/mmm", "property": "orbital make-up of the electronic states", "method": {"name": "r²SCAN, with Löwdin's projections of the states", "program": "our DFT code", "known_error": "In our tests on 61 crystals, our DFT code and VASP agreed within 0.05 eV on a centre and 1 point on a share nine times in ten, but another choice of orbitals often changes a share by 10 to 60% of itself, and typically moves a centre by 0.1 eV, or by 0.3 for an early metal's d and 0.7 for a metal's p."}, "notes": ["Our DFT code projects the states on free atoms' orbitals, made orthogonal by Löwdin's method, and our own script averages over energy, so counts and shares are approximate.", "A shell's centre is the mean energy of the middle 80% of its filled states, over all its element's atoms, and its marks are the means around their 10% and 90% points. Its count includes its share of the bonds, so a formally empty shell has one too.", "Energies are from the Fermi level, and states are counted down to −17 eV. A shell may have gaps between its marks, so its centre is a mean and needn't be a level. Weight in a distant band can pull a mark far out, and the centre too.", "Densities of states are of both spins, and are converged to about 5%, except beside narrow peaks and in dips. Those at the Fermi level are averaged over about 0.1 eV, so beside a steep edge they take in its tail.", "The rest of the states lies in shells that aren't named, such as most elements' outer s, or in no orbital, as between the atoms. Most metals' empty p shells aren't projected on, so their neighbours' counts and shares take in part of that weight.", "The d shell of Y is wide enough to take in part of the neighbours' states, so its weight in the filled states and at the Fermi level can be too high."], "caution": "The crystal's structure or ground state is in some doubt; see the notes after the results.", "values": {"filled_shells": {"Y 4d": {"electrons_per_atom": 2.1, "centre_eV": -1.18, "lower_mark_eV": -3.7, "upper_mark_eV": -0.2}, "Al 3p": {"electrons_per_atom": 2.3, "centre_eV": -2.28, "lower_mark_eV": -5.6, "upper_mark_eV": -0.4}}, "states_at_the_fermi_level_per_eV_per_atom": 0.71, "mean_states_per_eV_per_atom_in_ranges_from_the_fermi_level": {"−1.5 to 0 eV": 0.87, "−0.3 to 0 eV": 0.87, "0 to 0.3 eV": 0.84, "0 to 1.5 eV": 0.72}, "shares_at_the_fermi_level_percent": {"Y 4d": 68, "Al 3p": 21, "the rest": 11}, "states_at_the_fermi_level_per_eV_per_atom_of_its_element": {"Y 4d": 0.84, "Al 3p": 0.35}}, "structure": {"cell": {"a": 5.743, "c": 5.996}, "sites": [["Y", "2c", "1/3", "2/3", 0], ["Y", "2e", 0, 0, 0.2648], ["Al", "3g", 0.5, 0, 0.5]], "relaxed_in": "r²SCAN", "starting_structure": "a calculated one from the Alexandria database"}, "ground_state": {"method": "r²SCAN", "program": "our DFT code", "energy_above_hull_meV_per_atom": 105, "magnetic_order": "antiferromagnetic", "kind_of_order_is_decided_in_this_method": false}, "notes_on_the_results": {"notes": ["Within 1.5 eV of the Fermi level the density of states, per eV and atom and averaged over about 0.1 eV, is highest (1.10) at −0.70 eV. It stays above half of that from −1.23 to +0.42 eV. Within 1.5 eV of the Fermi level it is lowest (0.40) at +0.55 eV.", "The remaining notes are on the crystal's structure and ground state.", "The magnetic order is undecided, since the lowest states are too close to rank with confidence. DFT often gives a metal weak moments that the real one lacks, so this one's may not be real."]}, "run_times": {"this_property": ["Our DFT code, r²SCAN single point with density of states, 2 runs (14 atoms, 7×7×7 k-mesh, 13×13×13 k-mesh for the density of states, spin-polarised): 94 s to 2.7 min each on 16 vCPUs (Intel Xeon)."]}}